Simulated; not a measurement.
{"formula": "MnInHfS3", "space_group": "Cmcm", "property": "electric field gradients and quadrupole couplings", "method": {"name": "r²SCAN", "program": "dft", "known_error": "In our tests on 74 crystals, none a known magnet or with a U, 83 quadrupole couplings lay typically 10% from the measured ones, but small ones can be far off, and in four salts with nearly degenerate d orbitals Fe's Mössbauer splittings were mostly 1.6 to 3 times too large."}, "notes": ["The gradients are for atoms at rest. Vzz is the tensor's principal value of largest size. A coupling is the size of eQVzz/h, for the isotope's tabulated quadrupole moment Q (Stone, IAEA, INDC(NDS)-0833, 2021). A site's number counts its element's sites in the structure's order.", "Spin–orbit coupling is left out, which can move the gradients at and beside In and Hf. In our tests it moved some heavy elements' by next to nothing, and Bi's in Bi₂Se₃ by over half.", "The gradients are those of the magnetic state, whose order, uneven filling of the orbitals or slight distortion can give a site a gradient or an asymmetry that the structure's symmetry forbids. Where it makes a site's atoms differ, the largest is given. An NQR line leaves out the hyperfine field of that order, which would split it.", "The remaining notes are on the crystal's structure and ground state.", "Without a U, r²SCAN can turn an insulating sulfide or selenide with moments into a metal, as r²SCAN did GaV₄S₈ in our tests, though most such metals had no gap in HSE06 either.", "r²SCAN can give a metal moments that are too large, or that the real one lacks, and can choose the wrong order."], "caution": "Some of these results are doubtful; see the notes after them.", "structure": {"cell": {"a": 3.637, "b": 13.741, "c": 10.045}, "sites": [["Mn", "4c", 0, 0.4069, 0.25], ["In", "4c", 0, 0.7282, 0.25], ["Hf", "4a", 0, 0, 0], ["S", "4c", 0, 0.0295, 0.25], ["S", "8f", 0, 0.37, 0.0189]], "relaxed_in": "r²SCAN", "starting_structure": "a calculated one from the Open Quantum Materials Database"}, "values": {"sites": {"Mn": {"Vzz_1e21_V_per_m2": -5.08, "asymmetry": 0.25, "isotope": "55Mn", "quadrupole_coupling_size_MHz": 40.5, "highest_NQR_line_MHz": 12.0}, "In": {"Vzz_1e21_V_per_m2": -7.95, "asymmetry": 0.66, "Vzz_axis": "along a", "isotope": "115In", "quadrupole_coupling_size_MHz": 148, "highest_NQR_line_MHz": 23.8}, "Hf": {"Vzz_1e21_V_per_m2": 8.77, "asymmetry": 0.17, "isotope": "177Hf", "quadrupole_coupling_size_MHz": 714, "highest_NQR_line_MHz": 153}, "S1": {"Vzz_1e21_V_per_m2": 2.12, "asymmetry": 0.21, "isotope": "33S", "quadrupole_coupling_size_MHz": 3.56, "highest_NQR_line_MHz": 1.79}, "S2": {"Vzz_1e21_V_per_m2": 3.42, "asymmetry": 0.0, "isotope": "33S", "quadrupole_coupling_size_MHz": 5.75, "highest_NQR_line_MHz": 2.87}}}, "ground_state": {"method": "r²SCAN", "program": "dft", "energy_above_hull_meV_per_atom": 121, "magnetic_order": "antiferromagnetic"}, "notes_on_the_results": {"notes": ["By Löwdin's projections, In's p orbital along the axis of Vzz holds 0.51 electrons, and the two across it 0.38 each on average. These counts move charge from anions to cations, so they compare only between sites with like neighbours, and to about 0.03 electron. In our tests an imbalance of under 0.2 electron followed the gradient poorly.", "At Mn, Hf, S1 and S2, a coarser mesh of k-points may change the gradient by up to a quarter, or by 0.04 × 10²¹ V/m² where it is small.", "The remaining notes are on the crystal's structure and ground state.", "The crystal's relaxation moved far from the starting structure."]}, "run_times": {"this_property": ["r²SCAN single point with electric field gradients, 2 runs (24 atoms, spin-polarised): 93 s (192 k-points) and 3.1 min (390 k-points) on 16 vCPUs (AMD EPYC).", "r²SCAN single point (24 atoms, 216 k-points, spin-polarised): 99 s on 16 vCPUs (AMD EPYC).", "Together these used 1.7 vCPU-hours."]}}